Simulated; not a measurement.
{"formula": "YNiSi3", "space_group": "Cmmm", "property": "relaxed structure and ground state", "method": {"name": "BEEF-vdW", "program": "VASP 6.6.1", "in_general": "The crystal is relaxed with density functional theory in VASP, a plane-wave PAW code, using BEEF-vdW, a nonlocal van der Waals functional that was trained on molecules, solids and surfaces, with spin. DFT starts from a learned potential's guess (PET-MAD or PET-OMat) where that lies near the starting structure, and from the starting structure too where the guess goes far. A few collinear magnetic orders are tried wherever a moment survives, and the relaxation keeps the starting symmetry unless such an order lowers it. All this is at 0 K, for perfectly ordered crystals, without zero-point energy, spin–orbit coupling or a Hubbard U. VASP gives the energies, forces and stresses, and our own optimiser moves the atoms and the cell, with the stress corrected for the finite cutoff."}, "structure": {"cell": {"a": 3.937, "b": 21.056, "c": 3.955}, "sites": [["Y", "4i", 0, 0.1689, 0], ["Ni", "4j", 0, 0.3898, 0.5], ["Si", "4i", 0, 0.4442, 0], ["Si", "4j", 0, 0.0558, 0.5], ["Si", "4j", 0, 0.2818, 0.5]], "relaxed_in": "BEEF-vdW", "starting_structure": "a calculated one from the Materials Project", "before_relaxation": {"space_group": "Cmmm", "cell": {"a": 3.916, "b": 20.938, "c": 3.96}, "sites": [["Y", "4i", 0, 0.1688, 0], ["Ni", "4j", 0, 0.3902, 0.5], ["Si", "4i", 0, 0.4438, 0], ["Si", "4j", 0, 0.0562, 0.5], ["Si", "4j", 0, 0.2825, 0.5]]}}, "values": {"volume_Å3_per_atom": 16.39, "density_g_per_cm3": 4.7, "formation_energy_eV_per_atom": -0.652, "band_gap_eV": 0.0, "magnetic_order": "none"}, "notes_on_the_results": {"notes": ["Relaxed YNiSi₃: space group Cmmm, 10 atoms in the primitive cell, 16.39 Å³ per atom, 4.70 g/cm³", "Neighbours: Y has 10 Si (4 at 2.98, 4 at 3.09 and 2 at 3.10 Å) and 4 Ni at 3.05 Å. Ni has 5 Si (1 at 2.27, 2 at 2.28 and 2 at 2.29 Å) and 4 Y at 3.05 Å. Si1 has 2 Ni at 2.29 Å, 1 Si at 2.35 Å and 2 Y at 3.09 Å [4 more Si at 2.79 Å]. Si2 has 2 Ni at 2.28 Å, 1 Si at 2.35 Å and 2 Y at 3.10 Å [4 more Si at 2.79 Å]. Si3 has 1 Ni at 2.27 Å, 2 Si at 2.38 Å and 6 Y (4 at 2.98 and 2 at 3.09 Å). The shortest Y–Y distance is 3.94 Å and Ni–Ni 3.94 Å.", "Formation energy: −0.652 eV per atom, from hcp Y (space group P6_3/mmc), ferromagnetic fcc Ni (space group Fm-3m) and Si (space group Fd-3m).", "Magnetism: no moments. No lower state came from starting with parallel spins.", "Band gap (BEEF-vdW): none, so it is a metal. The density of states at the Fermi level, averaged over about 0.1 eV, is 0.27 per eV per atom."]}, "run_times": {"this_calculation": ["VASP, BEEF-vdW single point, 4 runs (10 atoms): from 64 s (160 k-points, light settings) to 11 min (160 k-points, spin-polarised, light settings) on 16 vCPUs, summing to 16 min.", "The learned potential PET-OMat, finite-difference Hessian to precondition DFT's relaxation, 2 runs (10 atoms): 11 to 12 s each on 4 vCPUs (AMD EPYC).", "VASP, BEEF-vdW relaxation, 2 runs (10 atoms): 8.1 min (120 k-points, 7 steps) and 26 min (280 k-points, 8 steps) on 16 vCPUs.", "VASP, BEEF-vdW single point with band energies (10 atoms, 280 k-points, bands at 150 k-points): 4.4 min on 16 vCPUs (AMD EPYC).", "Together these used 14 vCPU-hours."]}}